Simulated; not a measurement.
{"formula": "RhSnTe", "space_group": "P2_1/c", "property": "spin–orbit splittings at the band edges", "method": {"name": "r²SCAN with spin–orbit coupling", "program": "dft", "known_error": "In our tests on 11 semiconductors with no atom heavier than tellurium, r²SCAN's split-off energies were typically 5% under the measured ones (in Carrier and Wei, arXiv:cond-mat/0403409), while its gaps are usually too narrow, and its spin splittings have had only one test against measurement (Sakano et al., arXiv:1205.3005)."}, "notes": ["The bands, and so the gap, were made self-consistent with spin–orbit coupling, with no atom moved.", "The crystal has an inversion, which with time reversal keeps every level twofold, so no band's spins are split.", "Coordinates of k are in the reciprocal axes of the conventional cell."], "caution": "The crystal's structure or ground state is in some doubt; see the notes after the results.", "values": {"r²SCAN_gap_without_the_coupling_eV": 0.24, "r²SCAN_gap_with_the_coupling_eV": 0.21, "valence_top_at": "zone-boundary point k = (0.5, 0, 0)", "conduction_bottom_at": "zone-boundary point k = (0.5, 0.5, −0.5)", "valence_spin_splitting_meV": 0, "valence_spin_splitting_coefficient_α_eV_Å": 0, "conduction_spin_splitting_meV": 0, "conduction_spin_splitting_coefficient_α_eV_Å": 0}, "structure": {"cell": {"a": 6.723, "b": 6.642, "c": 6.815, "beta": 116.92}, "sites": [["Rh", "4e", 0.234, 0.0024, 0.2162], ["Sn", "4e", 0.1506, 0.6517, 0.3344], ["Te", "4e", 0.3441, 0.1283, 0.6316]], "relaxed_in": "r²SCAN", "starting_structure": "a calculated one from the Open Quantum Materials Database"}, "ground_state": {"method": "r²SCAN", "program": "dft", "energy_above_hull_meV_per_atom": 0, "magnetic_order": "none"}, "notes_on_the_results": {"notes": ["Without the coupling, neither edge is a threefold level that lies clear of the other bands, so no split-off energy is given.", "The remaining notes are on the crystal's structure and ground state.", "Learned potentials relaxed some other structures of this formula and put them higher, and DFT didn't calculate them, so one may still be lower.", "In r²SCAN, a gap as narrow as this crystal's is often half the real one, or less."]}, "run_times": {"this_property": ["r²SCAN+SOC single point with band energies (12 atoms, 60 k-points, with a search for the band edges over many further k-points): 27 s on 16 vCPUs (AMD EPYC)."]}}